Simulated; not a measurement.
{"formula": "Co2MnSi", "space_group": "Fm-3m", "property": "relaxed structure and ground state", "method": {"name": "vdW-DF3-opt2", "program": "VASP 6.6.1", "in_general": "The crystal is relaxed with density functional theory in VASP, a plane-wave PAW code, using vdW-DF3-opt2, a nonlocal van der Waals functional, with spin. DFT starts from a learned potential's guess (PET-MAD or PET-OMat) where that lies near the starting structure, and from the starting structure too where the guess goes far. A few collinear magnetic orders are tried wherever a moment survives, and the relaxation keeps the starting symmetry unless such an order lowers it. All this is at 0 K, for perfectly ordered crystals, without zero-point energy, spin–orbit coupling or a Hubbard U. VASP gives the energies, forces and stresses, and our own optimiser moves the atoms and the cell, with the stress corrected for the finite cutoff.", "caveats": ["This functional's exchange is a GGA's, which makes a magnetic insulator's gap far too narrow, or closes it. In our test rev-vdW-DF2 gave NiCl₂ 1.0 eV, where HSE06 gave 4.2."]}, "notes": ["This functional's exchange is a GGA's, which makes a magnetic insulator's gap far too narrow, or closes it. In our test rev-vdW-DF2 gave NiCl₂ 1.0 eV, where HSE06 gave 4.2."], "structure": {"cell": {"a": 5.594}, "sites": [["Co", "8c", 0.25, 0.25, 0.25], ["Mn", "4a", 0, 0, 0], ["Si", "4b", 0.5, 0.5, 0.5]], "relaxed_in": "vdW-DF3-opt2", "starting_structure": "a calculated one from the Materials Project", "before_relaxation": {"space_group": "Fm-3m", "cell": {"a": 5.585}, "sites": [["Co", "8c", 0.25, 0.25, 0.25], ["Mn", "4a", 0, 0, 0], ["Si", "4b", 0.5, 0.5, 0.5]]}}, "values": {"volume_Å3_per_atom": 10.94, "density_g_per_cm3": 7.62, "formation_energy_eV_per_atom": -0.424, "band_gap_eV": 0.0, "magnetic_order": "ferromagnetic", "net_spin_moment_μB_per_formula_unit": 5.0, "largest_atomic_spin_moment_μB": 2.87}, "notes_on_the_results": {"notes": ["Relaxed Co₂MnSi: space group Fm-3m, 4 atoms in the primitive cell, 10.94 Å³ per atom, 7.62 g/cm³", "Neighbours: Co has 4 Mn at 2.42 Å, 4 Si at 2.42 Å and 6 Co at 2.80 Å. Mn has 8 Co at 2.42 Å and 6 Si at 2.80 Å. Si has 8 Co at 2.42 Å and 6 Mn at 2.80 Å. The shortest Mn–Mn distance is 3.96 Å and Si–Si 3.96 Å.", "Formation energy: −0.424 eV per atom, from ferromagnetic hcp Co (space group P6_3/mmc), antiferromagnetic fcc Mn (space group Fm-3m, not its usual form) and Si (space group Fd-3m).", "Magnetism: ferromagnetic, with a net moment of 5.00 μB per formula unit (μ₀M = 1.331 T). The moments within atomic spheres, whose radii are about 0.4 of each atom's shortest bond and so grow with it, are Co 1.07, Mn 2.87, Si −0.04 μB.", "This is the lowest state found from nine collinear starts. On the structure relaxed from parallel spins, rougher runs with fewer k-points give the states these energies in meV per Co or Mn atom, by the share of pairs that are opposed: parallel, 0; 1/4 of Co–Mn at 2.42 Å, 1/3 of Co–Co at 2.80 Å and half of Mn–Mn at 3.96 Å (0.8 μB on Co), +108; 1/4 of Co–Mn at 2.42 Å, half of Co–Co at 2.80 Å and half of Mn–Mn at 3.96 Å (0.6 μB on Co), +130. With each relaxed and with the full k-points, the best other state of this shape lies 129 meV per Co or Mn atom higher. One opposed order ends in a cell of another shape, which differs from this one by a strain of up to 14%, and lies 83 meV per Co or Mn atom above this state. That isn't a coupling of the spins, and isn't counted as one. An order that turns over less often, as with two layers up and two down, or unevenly, as with one spin in four, lies closer to parallel spins, at +108 meV per Co or Mn atom in the rougher runs, but isn't counted as the best other state. The list leaves out further states, from +138 up.", "Band gap (vdW-DF3-opt2): none, so it is a metal. Its electrons could fill whole bands, but these overlap the next by at least 1.58 eV. The density of states at the Fermi level, averaged over about 0.1 eV, is 0.29 per eV per atom. Its spin polarisation is 100%, in favour of the majority spin. It is a half-metal: the minority spin has a gap of 0.75 eV, with the Fermi level 0.37 eV above the gap's lower edge."]}, "run_times": {"this_calculation": ["VASP, vdW-DF3-opt2 single point, 12 runs: from 23 s (4 atoms, 5×5×5 k-mesh, spin-polarised, light settings) to 3.0 min (8 atoms, 500 k-points, spin-polarised) on 16 vCPUs, summing to 18 min.", "VASP, vdW-DF3-opt2 single point (16 atoms, 128 k-points, spin-polarised, light settings): 3.6 min on 32 vCPUs (AMD EPYC).", "The learned potential PET-OMat, finite-difference Hessian to precondition DFT's relaxation, 7 runs: from 9 s (4 atoms) to 10 s (8 atoms) on 4 vCPUs (AMD EPYC), summing to 65 s.", "VASP, vdW-DF3-opt2 relaxation, 7 runs (spin-polarised): from 84 s (4 atoms, 432 k-points, 2 steps) to 11 min (8 atoms, 216 k-points, 9 steps) on 16 vCPUs, summing to 37 min.", "VASP, vdW-DF3-opt2 single point with band energies (4 atoms, 14×14×14 k-mesh, bands at 107 k-points, spin-polarised): 1.7 min on 16 vCPUs (AMD EPYC).", "Together these used 17 vCPU-hours."]}}